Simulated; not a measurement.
{"formula": "C12H13CuNO3", "space_group": "P-1", "property": "refractive index and optical absorption", "method": {"name": "r²SCAN+rVV10 by independent particles, moved to HSE06's gap, without excitons, local fields, phonons or spin–orbit coupling", "program": "dft", "known_error": "We have no test on magnets, and in our tests on 54 other crystals with direct gaps over 1.2 eV, it missed the refractive index measured below the gap by 3% on average."}, "notes": ["In a magnet one shift for all transitions is crude, and those within an ion's own shell, which colour many such crystals, are missing. Local fields, which are strong in a molecule or a molecular ion, would lower the index most along its bonds, and can halve the birefringence, though they hardly changed a carbonate's.", "The onsets share the error of HSE06's gap. In our tests on nine magnetic oxides of copper, HSE06's gap was always wider than the measured one, by 1.4 eV on average.", "Coordinates of k are in the reciprocal axes of the conventional cell.", "The remaining notes are on the crystal's structure and ground state.", "r²SCAN binds monovalent Cu in oxides too weakly against divalent Cu and the metal, by about 0.1 eV for each Cu atom in our test against measurement. So it makes Cu₂O unstable against CuO and Cu, though the real one is stable.", "Without a U, the gap in r²SCAN+rVV10 of a compound with moments on an open d shell can be several times too narrow.", "r²SCAN+rVV10 can choose the wrong magnetic order, or give one to a crystal that really has none."], "caution": "Some of these results are doubtful; see the notes after them.", "structure": {"cell": {"a": 8.342, "b": 8.756, "c": 9.013, "alpha": 68.02, "beta": 84.15, "gamma": 67.17}, "sites": [["N", "2i", 0.1345, 0.2241, 0.2737], ["H", "2i", -0.0239, 0.4773, 0.1374], ["H", "2i", 0.0371, 0.3052, 0.7786], ["H", "2i", 0.1736, 0.4876, 0.4283], ["H", "2i", 0.213, 0.1335, 0.006], ["H", "2i", 0.2192, 0.9128, 0.1017], ["H", "2i", 0.2193, 0.5846, 0.0402], ["H", "2i", 0.3117, 0.9762, 0.405], ["H", "2i", 0.3856, 0.9509, 0.9748], ["H", "2i", 0.3882, 0.2814, 0.8035], ["H", "2i", 0.3855, 0.2628, 0.6133], ["H", "2i", 0.4298, 0.9383, 0.6722], ["H", "2i", 0.4746, 0.6308, 0.8578], ["H", "2i", 0.4697, 0.6532, 0.3417], ["Cu", "2i", 0.0945, 0.8576, 0.6562], ["C", "2i", 0.0436, 0.1937, 0.7501], ["C", "2i", 0.0558, 0.7646, 0.3876], ["C", "2i", 0.1107, 0.3897, 0.1748], ["C", "2i", 0.1468, 0.0244, 0.8524], ["C", "2i", 0.1648, 0.587, 0.4758], ["C", "2i", 0.246, 1.0067, 0.992], ["C", "2i", 0.2461, 0.4487, 0.1217], ["C", "2i", 0.2678, 0.5307, 0.6128], ["C", "2i", 0.2974, 0.1103, 0.3262], ["C", "2i", 0.3997, 0.343, 0.675], ["C", "2i", 0.4149, 0.3301, 0.1772], ["C", "2i", 0.4405, 0.158, 0.2821], ["O", "2i", 0.0518, 0.8924, 0.432], ["O", "2i", 0.1698, 0.8755, 0.8404], ["O", "2i", 0.2653, 0.624, 0.6951]], "relaxed_in": "r²SCAN+rVV10", "starting_structure": "a measured one from the Crystallography Open Database"}, "values": {"refractive_index_at_long_wavelengths": 1.79, "electronic_permittivity": 3.21, "refractive_index_at_589_nm": 1.86, "refractive_index_at_589_nm_by_polarisation": {"at 43° from a": 1.63, "at 17° from b": 1.77, "at 58° from c": 2.15}, "birefringence_at_long_wavelengths": 0.406, "birefringence_at_589_nm": 0.511, "abbe_number": 13, "onset_of_direct_absorption_at_1_per_μm_eV": 2.99, "onset_above_band_gap_eV": 0.0, "onset_of_direct_absorption_at_10_per_μm_eV": 3.38, "direct_absorption_at_589_nm_per_μm": 0, "efficiency_of_an_ideal_solar_cell_0.5_μm_thick_by_direct_absorption_percent": 3.2}, "ground_state": {"method": "r²SCAN+rVV10", "program": "dft", "energy_above_hull_meV_per_atom": 204, "magnetic_order": "antiferromagnetic"}, "notes_on_the_results": {"notes": ["Every transition is moved up by 1.45 eV, which makes the least direct gap 2.99 eV, as in HSE06. That is also its band gap.", "The transition across r²SCAN+rVV10's least direct gap, at a point near k = (0.43, 0.53, 0.16), is weak: its Kane energy 2|p|²/m is 0.02 eV, as a mean over polarisations. The first transition at that point whose mean Kane energy is 1 eV or more lies 1.23 eV higher.", "Some polarisation reaches 1 per μm at 2.99 eV, but from 3.48 to 3.78 eV none does, and only at 4.19 eV do they all. The first polarisation lies at 39° from c and the last at 32° from a, 86° apart. In between, the strongest absorption falls back to 0.00 per μm, at 3.58 eV.", "Up to 10 eV, the mean ε₂, smoothed by 0.1 eV, has 5 peaks, of which the lowest in energy and the most prominent are 1.0 at 3.4 eV, 7.2 at 4.3 eV, 3.3 at 7.0 eV and 2.3 at 7.7 eV.", "Sunlight (AM1.5G) offers 1.9 mA/cm² above the band gap of 2.99 eV, of which a film 500 nm thick on a mirror, with no reflection at its front, absorbs 1.3. With only the radiative loss of a perfect absorber with that gap, a film's efficiency would be 3.2%.", "A weaker band lies below the main absorption, and the onset at 1 per μm may be either's.", "The remaining notes are on the crystal's structure and ground state.", "Its volume ends 5% smaller than in the measured structure from which it began. The calculation leaves out thermal and zero-point expansion."]}, "run_times": {"this_property": ["HSE06 single point with band energies (60 atoms, 18 k-points, bands at 7 k-points, spin-polarised): 2.1 min on 32 vCPUs (Intel Xeon).", "r²SCAN+rVV10 single point with independent-particle optics (60 atoms, 80 k-points, 243 bands, k·p interpolation between the k-points, spin-polarised): 10 min on 16 vCPUs (Intel Xeon).", "r²SCAN+rVV10 single point with independent-particle optics (60 atoms, 80 k-points, 1 k-point for the optics, 77 empty bands, spin-polarised): 8.0 min on 16 vCPUs (Intel Xeon).", "Together these used 6.0 vCPU-hours."]}}